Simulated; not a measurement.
{"formula": "KMnF3", "space_group": "Pm-3m", "property": "the elastic constants, and the bulk, shear and Young's moduli", "method": {"name": "small strains, starting from the crystal as relaxed in BLYP", "program": "our DFT code", "run_in": "BLYP", "as_run": ["Our DFT code strained the relaxed crystal, in BLYP."], "in_general": "The cell is strained slightly along each independent direction, its atoms are relaxed, and the elastic constants are read from the stresses, in the ground state's own method and magnetic order. The moduli are Hill's means for a dense polycrystal at 0 K. They say how a perfect crystal gives at first, and nothing of when it yields or breaks. Our DFT code, VASP or ABINIT gives the forces and stresses, and our own scripts fit the constants to them. Outside our DFT code they also relax the atoms, and they correct VASP's stress for its cutoff."}, "notes": ["Our DFT code strained the relaxed crystal, in BLYP."], "values": {"bulk_modulus_in_GPa": 56, "shear_modulus_in_GPa": 25, "Young's_modulus_in_GPa": 65}, "structure": {"cell": {"a": 4.286}, "sites": [["K", "1a", 0, 0, 0], ["Mn", "1b", 0.5, 0.5, 0.5], ["F", "3c", 0, 0.5, 0.5]], "relaxed_in": "BLYP", "starting_structure": "a measured one from the Crystallography Open Database"}, "notes_on_the_results": {"notes": ["Elastic constants in GPa (atoms relaxed under strains of about 1%): C₁₁ = 94.0, C₁₂ = 37.6, C₄₄ = 22.9.", "A polycrystal, by Hill's mean: bulk modulus 56.4 GPa, shear modulus 24.9 GPa, Young's modulus 65.1 GPa, Poisson's ratio 0.31."]}, "run_times": {"this_calculation": ["Our DFT code, BLYP relaxation in a fixed cell for the elastic constants, 3 runs (10 atoms, 5×5×5 k-mesh, spin-polarised, 1 step): 4 to 7 s each on 4 vCPUs (AMD EPYC), summing to 17 s."]}}